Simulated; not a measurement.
{"material": "amorphous SiO₂/largely crystalline HfO₂ with an oxide layer of 50% Dy and 50% In, at 3.6×10¹⁴ cations/cm²", "family": "thinner and thicker dipole layers between amorphous silica and largely crystalline hafnia", "design": {"dopant": "Dy", "codopant": "In", "share": 50, "cations": 4}, "added_cations_1e14_per_cm2": {"Dy": 1.81, "In": 1.81}, "method": "Learned potentials made this structure. NEP89 quenched the two films, and PET-MAD relaxed them, and then, with every mass set to 25 u, melted the middle of the stack at 5000 K, held it at 3200 K for 4.5 ps, cooled it to 1400 K in 9 ps and then to 100 K, and relaxed it. r²SCAN in our DFT code at 500 eV (PAW, Γ point, dipole correction) then relaxed it for up to 12 steps, towards 0.12 eV/Å. Atoms tagged 0 stayed where the potentials put them, and those tagged 2 moved as one body. The undoped stacks' and crystalline oxides' values were calculated beforehand in our DFT code, with the same PAW files. A threshold shift is the vacuum step of a blank, which is the same stack with a layer of HfO₂, less this stack's. The learned potential is poor for open 4f shells, so it melted Y in place of Dy, and only the DFT relaxation tells the two apart. There Dy is trivalent, with its 4f electrons held in the core, so their levels are left out of the gap. The blank's layer has as many cations as this one. What HSE06 adds to the blank is taken from a blank with eight. No cell was tested for whether bonds still join the silica to the hafnia.", "check_against_measurements": "At this dose the method failed its check. With La, Al and Y, mean shifts from the blank were 0.165 V off, where predicting no shift gives 0.166, though the three came out in the measured order. From the stack with no layer, which wasn't the check's zero, they were 0.05 V off. The measured values were interpolated or scaled from other doses, and the other elements and quantities are unchecked at this one. Measured with Dy alone, in other stacks: about −0.25 V from a 1 nm cap, of which an unknown share reached the interface (Van Elshocht et al., Journal of Vacuum Science and Technology B 27, 209, 2009). No measured shift was compared for In.", "limits": "There is no silicon channel, gate metal or fixed charge, and the layer was put at the interface by hand. The potentials have no explicit long-range electrostatics. PET-MAD's energies favour large dipoles more than r²SCAN's do, so it probably exaggerates differences between layers. The slab's free faces can set its gap. The melt's height is fixed by an assumed volume for each oxide, which the added thickness mostly repeats.", "note": "This is one small glass. Its step scatters from glass to glass by 0.6 to 1.2 V, depending on the layer, so only the mean of many is a prediction. A state's shares are as our DFT code divides it among the atoms, and another division would give other shares.", "caution": "Some of these results are doubtful; see the notes after them.", "zero_of_the_shifts": "The blank only adds HfO₂ to HfO₂, which should shift nothing, yet its vacuum step lies 0.21 ± 0.05 V from that of the stack with no layer, for an unknown cause. So the zero of these shifts is unsure by about that much, and those from the blank were mostly more negative than the measured ones. This layer's mean shift is negative from the blank and positive from the stack with no layer, so the calculation doesn't show which way it moves a threshold.", "threshold_shift_of_all_cells_V": {"mean": -0.118, "standard_error": 0.064, "cells": 128, "mean_from_the_stack_with_no_layer": 0.095}, "r2SCAN": {"vacuum_step_hafnia_less_silica_eV": -2.034, "slab_gap_eV": 3.596, "highest_filled_state_shares": {"O": 0.93, "Si": 0.0, "Hf": 0.01, "Dy": 0.03, "In": 0.03}, "lowest_empty_state_shares": {"O": 0.53, "Si": 0.03, "Hf": 0.07, "Dy": 0.02, "In": 0.35}, "threshold_shift_V": 0.155, "largest_force_left_eV_per_angstrom": 0.611, "dopants": {"Dy": {"effective_coordination_number": 5.03, "oxygen_bond_angstrom": 2.242, "share_of_its_oxygens_on_Si": 0.2, "share_of_its_oxygens_on_Hf": 0.7}, "In": {"effective_coordination_number": 4.15, "oxygen_bond_angstrom": 2.121, "share_of_its_oxygens_on_Si": 0.6, "share_of_its_oxygens_on_Hf": 0.5}}, "Si_O_Si_bridges": 44, "oxygens_on_one_Si": 9, "O_O_bonds": 0}, "structure_from_the_learned_potentials": {"cell_angstrom": [10.5, 10.5, 28.0], "elements": "O Si Si O O Si Si O O Si O O O O O O Si Si O O O O O Si O O O O O Si O O Si Si Si O O O O O Si O Si O O Si O Si O O O O O O Si Si Si O Si O Si O O O O O Si Si Si O O O O O Hf O O O O O Hf O Hf O Hf O O O O Hf O O O O O Hf O Hf Hf O Hf O O Hf Hf O O O O Hf O O Hf O O Hf Hf O Hf Hf O Hf Hf O O O Hf O O O O Hf O Hf O O Hf Hf O O O O O O Dy O O In O Dy In O O O", "tags": "1000100101101101111100110000111110100111001011001001100111001011001001112222122121212212112222211222212112121122122112121111112121122112221111111111111111", "positions_angstrom": [[1.607, 2.09, 10.869], [0.858, 0.258, 6.643], [0.683, 7.931, 6.295], [0.767, 7.976, 7.926], [5.188, 3.038, 12.118], [5.648, 7.048, 6.55], [1.409, 3.101, 6.708], [1.043, 6.495, 16.947], [6.904, 7.275, 5.498], [5.222, 1.836, 10.983], [0.031, 8.361, 11.944], [8.52, 2.298, 8.171], [4.681, 5.729, 12.592], [2.372, 8.381, 12.791], [2.857, 6.079, 8.015], [1.96, 9.005, 10.206], [4.423, 8.247, 18.117], [4.942, 4.247, 13.24], [8.434, 7.651, 10.906], [1.73, 6.562, 10.652], [10.346, 3.455, 6.45], [1.143, 9.414, 5.761], [0.093, 3.19, 12.631], [9.243, 9.016, 11.096], [4.306, 6.373, 5.894], [8.108, 4.556, 6.949], [7.948, 8.412, 7.582], [8.141, 2.042, 5.698], [7.928, 9.879, 11.681], [7.744, 2.666, 9.537], [9.037, 5.182, 11.796], [9.083, 9.844, 17.204], [5.295, 6.671, 11.41], [8.178, 8.204, 5.962], [6.334, 9.589, 11.201], [1.36, 10.481, 8.166], [1.685, 6.778, 5.767], [3.962, 2.039, 9.933], [6.366, 9.424, 9.58], [3.234, 8.263, 19.234], [8.206, 0.493, 6.251], [6.148, 6.028, 7.698], [9.099, 3.559, 12.076], [6.993, 0.261, 7.346], [10.479, 0.446, 12.258], [1.603, 7.991, 11.439], [1.627, 2.932, 8.295], [8.802, 3.104, 6.774], [9.924, 9.482, 9.699], [5.395, 8.51, 7.279], [6.852, 3.969, 9.2], [8.924, 2.878, 10.608], [4.266, 6.652, 10.154], [9.749, 0.4, 6.765], [2.838, 5.842, 6.421], [2.506, 2.813, 9.73], [8.214, 6.103, 10.752], [6.64, 5.874, 11.019], [6.639, 9.308, 8.015], [1.596, 1.596, 6.075], [0.866, 1.802, 12.287], [2.412, 4.269, 6.136], [5.669, 8.212, 11.783], [6.603, 1.709, 10.121], [9.667, 7.594, 5.772], [8.064, 9.692, 5.256], [2.902, 5.924, 9.663], [0.899, 9.18, 9.016], [7.376, 5.182, 8.266], [8.527, 5.855, 9.175], [8.029, 3.0, 13.093], [2.862, 4.362, 10.046], [4.612, 6.551, 20.932], [4.281, 8.3, 22.743], [3.133, 10.051, 22.317], [7.09, 4.801, 22.697], [6.358, 3.028, 17.044], [9.534, 8.304, 22.74], [7.133, 10.054, 20.737], [1.835, 1.429, 13.609], [0.469, 1.301, 21.211], [0.793, 8.297, 18.947], [5.726, 4.8, 21.218], [10.283, 8.875, 15.039], [3.136, 3.05, 22.315], [1.838, 4.806, 22.693], [9.194, 1.273, 15.398], [7.139, 6.545, 20.735], [6.454, 6.1, 16.906], [2.274, 10.135, 18.68], [4.609, 3.051, 20.924], [4.607, 10.054, 20.933], [9.86, 6.554, 20.927], [1.837, 1.301, 22.683], [9.534, 4.806, 22.744], [10.487, 8.363, 17.01], [7.305, 8.073, 14.431], [8.389, 6.551, 22.32], [5.724, 1.303, 21.222], [9.532, 1.297, 22.739], [8.387, 3.052, 22.325], [1.286, 2.615, 16.687], [1.884, 3.055, 20.731], [2.785, 2.427, 15.144], [4.95, 4.832, 17.47], [7.139, 3.051, 20.739], [4.084, 9.689, 17.458], [9.86, 3.055, 20.935], [0.871, 1.35, 19.047], [2.224, 3.032, 18.523], [9.853, 10.051, 20.922], [7.092, 8.301, 22.689], [10.125, 1.25, 17.209], [1.884, 10.048, 20.73], [1.888, 6.55, 20.73], [7.598, 3.055, 18.68], [7.503, 6.695, 18.625], [4.278, 1.305, 22.743], [7.549, 10.116, 18.632], [3.136, 6.55, 22.318], [0.794, 4.74, 18.906], [5.002, 1.218, 17.243], [2.159, 6.48, 18.653], [6.117, 4.478, 14.388], [9.007, 6.932, 17.165], [4.157, 1.127, 15.432], [0.474, 4.805, 21.216], [8.941, 4.961, 15.405], [1.84, 8.303, 22.687], [3.981, 6.832, 17.398], [8.679, 1.289, 18.78], [8.387, 10.05, 22.319], [7.09, 1.305, 22.698], [9.911, 5.1, 17.227], [5.863, 8.228, 18.872], [4.28, 4.797, 22.738], [0.473, 8.304, 21.212], [5.722, 8.302, 21.219], [8.556, 4.953, 18.778], [6.109, 1.301, 19.089], [3.771, 3.219, 16.941], [6.02, 4.738, 19.11], [9.184, 3.136, 17.256], [6.61, 0.003, 16.81], [7.919, 3.067, 15.183], [1.166, 10.173, 17.025], [3.601, 3.834, 14.072], [0.973, 9.691, 13.602], [8.347, 8.37, 19.161], [8.127, 9.828, 15.13], [7.302, 6.205, 14.955], [3.403, 1.34, 18.633], [5.348, 0.325, 11.667], [3.328, 4.803, 18.798]]}, "structure_after_r2SCAN": {"cell_angstrom": [10.5, 10.5, 28.0], "elements": "O Si Si O O Si Si O O Si O O O O O O Si Si O O O O O Si O O O O O Si O O Si Si Si O O O O O Si O Si O O Si O Si O O O O O O Si Si Si O Si O Si O O O O O Si Si Si O O O O O Hf O O O O O Hf O Hf O Hf O O O O Hf O O O O O Hf O Hf Hf O Hf O O Hf Hf O O O O Hf O O Hf O O Hf Hf O Hf Hf O Hf Hf O O O Hf O O O O Hf O Hf O O Hf Hf O O O O O O Dy O O In O Dy In O O O", "tags": "1000100101101101111100110000111110100111001011001001100111001011001001112222122121212212112222211222212112121122122112121111112121122112221111111111111111", "positions_angstrom": [[1.366, 2.022, 10.774], [0.858, 0.258, 6.643], [0.683, 7.931, 6.295], [0.767, 7.976, 7.926], [5.086, 2.855, 11.994], [5.648, 7.048, 6.55], [1.409, 3.101, 6.708], [1.038, 6.02, 16.396], [6.904, 7.275, 5.498], [5.116, 1.666, 10.869], [0.22, 8.254, 11.871], [8.52, 2.298, 8.171], [4.746, 5.555, 12.508], [2.58, 8.293, 12.711], [2.857, 6.079, 8.015], [2.032, 8.968, 10.139], [4.454, 7.774, 17.429], [4.698, 4.028, 13.078], [8.597, 7.788, 10.906], [1.947, 6.495, 10.635], [10.346, 3.455, 6.45], [1.143, 9.414, 5.761], [-0.255, 2.818, 12.658], [9.436, 9.201, 11.209], [4.306, 6.373, 5.894], [8.108, 4.556, 6.949], [7.948, 8.412, 7.582], [8.141, 2.042, 5.698], [7.831, 9.785, 11.903], [7.659, 2.614, 9.487], [9.373, 5.223, 11.532], [9.04, 9.439, 16.579], [5.411, 6.524, 11.373], [8.178, 8.204, 5.962], [6.32, 9.469, 11.206], [1.36, 10.481, 8.166], [1.685, 6.778, 5.767], [3.795, 1.823, 9.906], [6.458, 9.38, 9.595], [3.272, 7.781, 18.562], [8.206, 0.493, 6.251], [6.148, 6.028, 7.698], [9.026, 3.67, 11.92], [6.993, 0.261, 7.346], [10.175, 0.11, 11.983], [1.768, 7.93, 11.372], [1.627, 2.932, 8.295], [8.802, 3.104, 6.774], [9.96, 9.538, 9.695], [5.395, 8.51, 7.279], [6.852, 3.969, 9.2], [8.816, 2.763, 10.595], [4.488, 6.368, 10.052], [9.749, 0.4, 6.765], [2.838, 5.842, 6.421], [2.416, 2.713, 9.718], [8.395, 6.246, 10.707], [6.883, 5.894, 11.188], [6.639, 9.308, 8.015], [1.596, 1.596, 6.075], [0.528, 1.505, 12.067], [2.412, 4.269, 6.136], [5.6, 8.101, 11.71], [6.479, 1.646, 9.977], [9.667, 7.594, 5.772], [8.064, 9.692, 5.256], [3.028, 5.794, 9.628], [0.899, 9.18, 9.016], [7.376, 5.182, 8.266], [8.504, 5.945, 9.12], [7.682, 3.634, 12.815], [2.9, 4.229, 10.042], [4.622, 6.064, 20.28], [4.291, 7.813, 22.091], [3.143, 9.564, 21.665], [7.1, 4.314, 22.045], [6.385, 2.489, 16.422], [9.544, 7.816, 22.088], [7.143, 9.567, 20.085], [1.553, 1.027, 13.295], [0.479, 0.814, 20.559], [0.82, 7.904, 18.331], [5.736, 4.313, 20.566], [10.148, 8.326, 14.569], [3.146, 2.563, 21.663], [1.848, 4.319, 22.041], [9.23, 0.805, 14.768], [7.149, 6.058, 20.083], [6.532, 5.659, 16.313], [2.258, 9.629, 17.999], [4.619, 2.564, 20.272], [4.617, 9.566, 20.28], [9.87, 6.067, 20.275], [1.847, 0.814, 22.031], [9.544, 4.319, 22.092], [10.314, 7.841, 16.534], [7.302, 7.477, 14.039], [8.399, 6.064, 21.668], [5.734, 0.816, 20.57], [9.542, 0.81, 22.087], [8.397, 2.565, 21.673], [1.224, 2.271, 16.155], [1.894, 2.568, 20.079], [2.689, 2.078, 14.67], [5.022, 4.367, 16.686], [7.149, 2.564, 20.087], [4.084, 9.212, 16.777], [9.87, 2.568, 20.283], [0.865, 0.823, 18.4], [2.273, 2.569, 17.938], [9.863, 9.564, 20.27], [7.102, 7.814, 22.037], [10.089, 0.759, 16.64], [1.894, 9.561, 20.078], [1.898, 6.063, 20.078], [7.576, 2.564, 18.073], [7.526, 6.168, 17.998], [4.288, 0.818, 22.091], [7.501, 9.632, 17.961], [3.146, 6.063, 21.666], [0.843, 4.244, 18.343], [4.964, 0.732, 16.57], [2.231, 5.992, 18.001], [5.632, 4.083, 14.446], [9.02, 6.333, 16.573], [4.039, 0.713, 14.784], [0.484, 4.318, 20.564], [8.996, 4.398, 14.917], [1.85, 7.816, 22.035], [4.029, 6.36, 16.717], [8.646, 0.787, 18.203], [8.397, 9.563, 21.667], [7.1, 0.818, 22.046], [9.97, 4.55, 16.677], [5.886, 7.784, 18.21], [4.29, 4.31, 22.086], [0.483, 7.817, 20.56], [5.732, 7.815, 20.567], [8.594, 4.428, 18.21], [6.071, 0.793, 18.442], [3.784, 2.697, 16.356], [6.027, 4.24, 18.426], [9.153, 2.605, 16.68], [6.603, -0.416, 16.106], [7.932, 2.527, 14.711], [1.177, 9.71, 16.283], [3.214, 3.632, 13.613], [1.104, 9.395, 13.649], [8.408, 7.891, 18.427], [8.079, 9.329, 14.42], [7.358, 5.557, 14.314], [3.386, 0.832, 18.0], [5.294, 0.2, 11.59], [3.373, 4.339, 18.088]]}, "notes_on_the_results": {"known_limit": "Where our DFT code holds a lanthanide's 4f shell in the core, it uses pslibrary's PAW files with an added f projector. That projector was set by agreement with VASP, so a repeat in VASP isn't wholly independent. "}, "run_times": ["melt and quench of 2 cells with the learned potential PET-MAD, 64 runs (154 atoms): 1,740 to 5,097 s each on 4 vCPUs (AMD EPYC, Intel Xeon).", "r²SCAN relaxation in our DFT code, 128 runs (154 atoms): 79 to 1,364 s each on 16 vCPUs (AMD EPYC, Intel Xeon).", "HSE06 single point in our DFT code, 4 runs (154 atoms): 399 to 471 s each on 16 vCPUs (AMD EPYC)."]}